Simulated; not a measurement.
{"material": "Tl(0001) on TiAl-ended Ti₃AlN(111) (antiperovskite structure)", "family": "metal films on conducting carbides and nitrides", "design": {"metal": "Tl(0001)", "substrate": "Ti3AlN(111):TiAl"}, "interface": "Tl(0001) on TiAl-ended Ti₃AlN(111) (antiperovskite structure)", "metal_structure": "hcp", "model": "A clean film on a clean face, at 0 K. It is strained to a common cell with at least six of its atoms to a layer, and never to a smaller one or a multiple of that, even where the two lattices match, so it usually meets the face at many different sites. The work of adhesion is the work to part them, or twice the metal's surface energy if that is less. The contact angle follows from it by the Young–Dupré equation.", "method": "r²SCAN+rVV10 with PAW at 450 eV, in the DFT code. The learned potential PET-MAD searched for the face's reconstruction and the film's placing, and DFT relaxed the lowest that it found, with the ceramic's lower half held and the film's outer layers rigid. There is no dipole correction. Each material's crystal and surface energy, and an insulator's band edges, were calculated once beforehand, and aren't among this design's timed runs.", "check_against_measurements": {"summary": "The work of adhesion was compared with published wetting, mostly read at second hand (Samsonov 1980, Xiao 1996, Nicholas 1998, Frage 2002, and others). Nearly all is of liquid drops, whose works were divided by 0.78, the median ratio of the liquids' measured tensions to the calculated surface energies. Only six pairs on these crystals were scored, too few for a verdict. Changes between Ag, Cu, Co and Ni on TiN were 0.89 J/m² off, against 1.68 for predicting none. The one change of substrate was 2.7 J/m² off, against a single doubtful angle for Co on ZrN, so the least change is supported only for a change of metal. On TiN and TiC, Ag, Cu, Co and Sn came out 0.5 to 1.2 J/m² too high. Pairs that reacted in the laboratory or were disputed were left out, though some are allowed here, such as Co on TiC. The angle was not scored, and the height is unchecked. Those six are all on the rock salt structure. Two that were found later, Cu on Mo₂C and Ag on Ti₂SnC, were missed by 0.1 and 0.2 J/m². The second was calculated to wet fully, so its value is just twice silver's surface energy. The other structures are unchecked, as are films of Sb, Bi and compounds.", "properties": {"work of adhesion": {"bar": "missed, with an error in a change of 1.30 J/m² where at most 0.45 was allowed, on 4 independent changes where 8 were needed", "least_change_taken_as_resolved": "1.5 J/m²"}}}, "warnings": ["This face's ending names its highest atoms, or an ionic crystal's highest cation, which needn't make up its whole outer plane.", "To fit the cell, the film is strained by over 7% in one direction, far more than a thick film would hold. The work to part is that strained film's, while the metal's surface energy, which sets the contact angle and caps the work of adhesion, is the unstrained one."], "work_of_adhesion_J_per_m2": 0.94, "work_to_part_J_per_m2": 2.01, "work_to_part_before_sides_relax_J_per_m2": 2.18, "work_to_part_by_PET_MAD_J_per_m2": 1.48, "given_back_as_sides_relax_J_per_m2": {"film": 0.07, "ceramic": 0.1}, "contact_angle_degrees": 0, "metal_surface_energy_J_per_m2": 0.47, "ceramic_surface_energy_mean_of_both_faces_J_per_m2": 2.46, "first_layer_above_highest_ceramic_atom_angstrom": 2.42, "first_layer_to_nearest_ceramic_atom": {"Tl–Ti": {"least_angstrom": 2.8, "mean_angstrom": 3.06, "film_atoms": 11, "film_atoms_near_the_least": 8, "near_means_within_angstrom": 0.35}, "Tl–Al": {"least_angstrom": 2.74, "mean_angstrom": 3.57, "film_atoms": 11, "film_atoms_near_the_least": 3, "near_means_within_angstrom": 0.35}, "Tl–N": {"least_angstrom": 3.7, "mean_angstrom": 4.4, "film_atoms": 11, "film_atoms_near_the_least": 4, "near_means_within_angstrom": 0.35}}, "in_the_top_angstrom_of_a_cell_of_the_bare_face": "1 Al and 3 Ti", "area_angstrom2": 116.7, "film_principal_strains": [0.0944, -0.0802], "angle_as_laid_between_film_shortest_in_plane_bond_and_face_shortest_repeat_degrees": 21.8, "k_mesh": [4, 2, 1], "crystals": ["Ti₃AlN is indexed in Pm-3m, with a = 4.105 Å, as DFT relaxed it. It started from the Materials Project's entry mp-10675, which PET-MAD relaxed first."], "structure_relaxed_by_PET_MAD": {"cell_angstrom": [[5.805, 0.0, 0.0], [0.0, 20.109, 0.0], [0.0, 0.0, 30.004]], "elements": ["Ti", "Ti", "Ti", "Ti", "Ti", "Ti", "Ti", "Ti", "Ti", "Ti", "Ti", "Ti", "Al", "Al", "Al", "Al", "N", "N", "N", "N", "Ti", "Ti", "Ti", "Ti", "Ti", "Ti", "Ti", "Ti", "Ti", "Ti", "Ti", "Ti", "Al", "Al", "Al", "Al", "N", "N", "N", "N", "Ti", "Ti", "Ti", "Ti", "Ti", "Ti", "Ti", "Ti", "Ti", "Ti", "Ti", "Ti", "Al", "Al", "Al", "Al", "N", "N", "N", "N", "Ti", "Ti", "Ti", "Ti", "Ti", "Ti", "Ti", "Ti", "Ti", "Ti", "Ti", "Ti", "Al", "Al", "Al", "Al", "N", "N", "N", "N", "Tl", "Tl", "Tl", "Tl", "Tl", "Tl", "Tl", "Tl", "Tl", "Tl", "Tl", "Tl", "Tl", "Tl", "Tl", "Tl", "Tl", "Tl", "Tl", "Tl", "Tl", "Tl", "Tl", "Tl", "Tl", "Tl", "Tl", "Tl", "Tl", "Tl", "Tl", "Tl", "Tl", "Tl", "Tl", "Tl", "Tl", "Tl", "Tl", "Tl", "Tl", "Tl", "Tl", "Tl"], "positions_angstrom": [[5.878, 18.454, 13.503], [2.873, 3.348, 13.555], [5.72, 8.361, 13.584], [2.963, 13.391, 13.555], [1.536, 15.89, 13.395], [4.45, 0.826, 13.34], [1.436, 5.831, 13.482], [4.328, 10.857, 13.565], [4.394, 15.845, 13.545], [1.496, 0.836, 13.642], [4.307, 5.872, 13.54], [1.411, 10.841, 13.467], [2.942, 18.42, 13.515], [5.744, 3.368, 13.48], [2.838, 8.38, 13.423], [5.872, 13.376, 13.461], [5.793, 16.759, 12.36], [2.864, 1.669, 12.36], [5.779, 6.711, 12.356], [2.914, 11.729, 12.354], [2.889, 20.106, 11.162], [5.78, 5.04, 11.151], [2.906, 10.067, 11.143], [5.818, 15.086, 11.152], [4.355, 17.597, 11.17], [1.402, 2.507, 11.197], [4.334, 7.53, 11.159], [1.485, 12.569, 11.144], [1.447, 17.57, 11.144], [4.298, 2.518, 11.132], [1.423, 7.539, 11.147], [4.379, 12.553, 11.168], [5.832, -0.013, 11.144], [2.886, 5.022, 11.178], [5.796, 10.044, 11.176], [2.935, 15.067, 11.158], [2.908, 18.43, 9.964], [-0.009, 3.35, 9.966], [2.895, 8.378, 9.959], [0.011, 13.401, 9.961], [2.902, 16.757, 8.767], [0.0, 1.676, 8.767], [2.902, 6.703, 8.767], [0.0, 11.73, 8.767], [1.451, 19.271, 8.767], [4.354, 4.189, 8.767], [1.451, 9.216, 8.767], [4.354, 14.244, 8.767], [4.354, 19.271, 8.767], [1.451, 4.189, 8.767], [4.354, 9.216, 8.767], [1.451, 14.244, 8.767], [-0.0, 16.757, 8.767], [2.902, 1.676, 8.767], [-0.0, 6.703, 8.767], [2.902, 11.73, 8.767], [5.803, 0.002, 7.55], [2.901, 5.029, 7.55], [5.803, 10.056, 7.55], [2.901, 15.083, 7.55], [5.803, 18.471, 6.321], [2.9, 3.389, 6.321], [5.803, 8.417, 6.321], [2.9, 13.444, 6.321], [1.477, 15.906, 6.323], [4.38, 0.824, 6.323], [1.477, 5.852, 6.323], [4.38, 10.879, 6.323], [4.322, 15.906, 6.322], [1.419, 0.824, 6.322], [4.322, 5.851, 6.322], [1.419, 10.878, 6.322], [2.901, 18.436, 6.433], [5.803, 3.354, 6.433], [2.901, 8.381, 6.433], [5.803, 13.408, 6.433], [5.802, 16.761, 5.5], [2.899, 1.68, 5.5], [5.802, 6.707, 5.5], [2.899, 11.734, 5.5], [6.863, 22.828, 16.136], [9.846, 21.115, 16.119], [7.199, 19.218, 16.145], [6.214, 26.601, 16.137], [9.396, 24.756, 16.144], [5.816, 30.217, 16.09], [9.018, 28.284, 16.188], [10.882, 33.886, 16.191], [8.419, 31.886, 16.093], [10.505, 37.452, 16.091], [7.899, 35.508, 16.134], [9.372, 22.789, 18.896], [6.737, 20.946, 18.941], [9.903, 19.107, 18.806], [8.852, 26.382, 18.951], [6.197, 24.604, 18.783], [8.278, 30.097, 18.875], [11.491, 28.25, 18.88], [7.798, 33.682, 18.84], [10.947, 31.861, 18.843], [7.27, 37.378, 18.804], [10.396, 35.624, 18.962], [7.433, 23.355, 21.746], [10.599, 21.527, 21.746], [7.961, 19.699, 21.746], [6.905, 27.011, 21.746], [10.072, 25.183, 21.746], [6.378, 30.667, 21.746], [9.544, 28.839, 21.746], [11.655, 34.323, 21.746], [9.016, 32.495, 21.746], [11.127, 37.979, 21.746], [8.488, 36.151, 21.746], [9.368, 23.355, 24.504], [6.73, 21.527, 24.504], [9.896, 19.699, 24.504], [8.84, 27.011, 24.504], [6.202, 25.183, 24.504], [8.313, 30.667, 24.504], [11.479, 28.839, 24.504], [7.785, 34.323, 24.504], [10.951, 32.495, 24.504], [7.257, 37.979, 24.504], [10.424, 36.151, 24.504]]}, "structure_relaxed_by_DFT": {"cell_angstrom": [[5.805, 0.0, 0.0], [0.0, 20.109, 0.0], [0.0, 0.0, 30.004]], "elements": ["Ti", "Ti", "Ti", "Ti", "Ti", "Ti", "Ti", "Ti", "Ti", "Ti", "Ti", "Ti", "Al", "Al", "Al", "Al", "N", "N", "N", "N", "Ti", "Ti", "Ti", "Ti", "Ti", "Ti", "Ti", "Ti", "Ti", "Ti", "Ti", "Ti", "Al", "Al", "Al", "Al", "N", "N", "N", "N", "Ti", "Ti", "Ti", "Ti", "Ti", "Ti", "Ti", "Ti", "Ti", "Ti", "Ti", "Ti", "Al", "Al", "Al", "Al", "N", "N", "N", "N", "Ti", "Ti", "Ti", "Ti", "Ti", "Ti", "Ti", "Ti", "Ti", "Ti", "Ti", "Ti", "Al", "Al", "Al", "Al", "N", "N", "N", "N", "Tl", "Tl", "Tl", "Tl", "Tl", "Tl", "Tl", "Tl", "Tl", "Tl", "Tl", "Tl", "Tl", "Tl", "Tl", "Tl", "Tl", "Tl", "Tl", "Tl", "Tl", "Tl", "Tl", "Tl", "Tl", "Tl", "Tl", "Tl", "Tl", "Tl", "Tl", "Tl", "Tl", "Tl", "Tl", "Tl", "Tl", "Tl", "Tl", "Tl", "Tl", "Tl", "Tl", "Tl"], "positions_angstrom": [[5.918, 18.464, 13.435], [2.892, 3.326, 13.581], [5.647, 8.356, 13.552], [2.906, 13.389, 13.553], [1.481, 15.913, 13.413], [4.473, 0.872, 13.43], [1.387, 5.795, 13.485], [4.269, 10.859, 13.59], [4.346, 15.835, 13.47], [1.56, 0.829, 13.625], [4.289, 5.842, 13.492], [1.376, 10.856, 13.447], [2.931, 18.418, 13.563], [5.751, 3.378, 13.392], [2.824, 8.367, 13.362], [5.837, 13.377, 13.404], [5.767, 16.755, 12.329], [2.896, 1.674, 12.357], [5.773, 6.713, 12.344], [2.891, 11.733, 12.356], [2.908, 20.096, 11.159], [5.768, 5.046, 11.104], [2.891, 10.068, 11.116], [5.807, 15.082, 11.098], [4.347, 17.588, 11.117], [1.414, 2.506, 11.161], [4.33, 7.53, 11.116], [1.478, 12.566, 11.104], [1.445, 17.569, 11.108], [4.309, 2.517, 11.103], [1.416, 7.542, 11.113], [4.373, 12.552, 11.15], [5.82, 0.006, 11.174], [2.874, 5.018, 11.2], [5.779, 10.045, 11.203], [2.904, 15.063, 11.174], [2.898, 18.439, 9.958], [-0.007, 3.351, 9.958], [2.889, 8.381, 9.952], [-0.001, 13.396, 9.951], [2.902, 16.757, 8.767], [0.0, 1.676, 8.767], [2.902, 6.703, 8.767], [0.0, 11.73, 8.767], [1.451, 19.271, 8.767], [4.354, 4.189, 8.767], [1.451, 9.216, 8.767], [4.354, 14.244, 8.767], [4.354, 19.271, 8.767], [1.451, 4.189, 8.767], [4.354, 9.216, 8.767], [1.451, 14.244, 8.767], [0.0, 16.757, 8.767], [2.902, 1.676, 8.767], [0.0, 6.703, 8.767], [2.902, 11.73, 8.767], [5.803, 0.002, 7.55], [2.901, 5.029, 7.55], [5.803, 10.056, 7.55], [2.901, 15.083, 7.55], [5.803, 18.471, 6.321], [2.9, 3.389, 6.321], [5.803, 8.417, 6.321], [2.9, 13.444, 6.321], [1.477, 15.906, 6.323], [4.38, 0.824, 6.323], [1.477, 5.852, 6.323], [4.38, 10.879, 6.323], [4.322, 15.906, 6.322], [1.419, 0.824, 6.322], [4.322, 5.851, 6.322], [1.419, 10.878, 6.322], [2.901, 18.436, 6.433], [5.803, 3.354, 6.433], [2.901, 8.381, 6.433], [5.803, 13.408, 6.433], [5.802, 16.761, 5.5], [2.899, 1.68, 5.5], [5.802, 6.707, 5.5], [2.899, 11.734, 5.5], [6.277, 22.955, 16.063], [9.197, 21.232, 16.069], [6.422, 19.683, 16.022], [5.831, 26.598, 16.04], [8.841, 24.96, 16.039], [5.674, 30.192, 16.035], [8.674, 28.442, 16.099], [10.952, 33.819, 16.071], [8.266, 31.974, 16.047], [10.712, 37.225, 15.976], [8.047, 35.468, 16.055], [9.597, 23.019, 18.708], [7.002, 21.105, 18.87], [10.15, 19.289, 18.611], [9.15, 26.585, 18.797], [6.453, 24.831, 18.725], [8.594, 30.317, 18.806], [11.757, 28.447, 18.746], [8.104, 33.882, 18.784], [11.281, 32.045, 18.728], [7.53, 37.581, 18.511], [10.7, 35.765, 18.851], [7.552, 23.288, 21.475], [10.718, 21.46, 21.475], [8.08, 19.632, 21.475], [7.024, 26.944, 21.475], [10.191, 25.116, 21.475], [6.497, 30.6, 21.475], [9.663, 28.772, 21.475], [11.774, 34.256, 21.475], [9.135, 32.428, 21.475], [11.246, 37.912, 21.475], [8.607, 36.084, 21.475], [9.487, 23.288, 24.233], [6.848, 21.46, 24.233], [10.015, 19.632, 24.233], [8.959, 26.944, 24.233], [6.321, 25.116, 24.233], [8.432, 30.6, 24.233], [11.598, 28.772, 24.233], [7.904, 34.256, 24.233], [11.07, 32.428, 24.233], [7.376, 37.912, 24.233], [10.542, 36.084, 24.233]]}, "work_of_adhesion_is_capped": "The calculated work to part is larger than the metal's own work of cohesion, so the work of adhesion is the latter. The work to part is the interface's, and a margin of under about 0.1 J/m² doesn't settle which would break first.", "run_times": ["search of a film's placings with PET-MAD (124 atoms): 106 s on 16 vCPUs (AMD EPYC).", "r²SCAN+rVV10 relaxation of a slab, 5 runs (44 to 124 atoms): 39 to 1,832 s each on 16 vCPUs (AMD EPYC, Intel Xeon)."]}